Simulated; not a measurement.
{"formula": "C6H8N2O3", "space_group": "P-1", "property": "refractive index and optical absorption", "method": {"name": "r²SCAN+rVV10 by independent particles, moved to HSE06's gap, without excitons, local fields, phonons or spin–orbit coupling", "program": "dft", "known_error": "In our tests on three crystals of molecules or rare-gas atoms the refractive index was 6 to 9% too high, partly because their relaxed cells are denser than the measured ones."}, "notes": ["Local fields, which are strong in a molecule or a molecular ion, would lower the index most along its bonds, and can halve the birefringence, though they hardly changed a carbonate's.", "The onsets rest on HSE06's gap, which is too narrow in such crystals, and leave out excitons, which lower a real edge and so take back much of that error, or reverse it. In our two tests, that gap lay 0.3 and 0.4 eV above the measured edge of absorption.", "Coordinates of k are in the reciprocal axes of the conventional cell.", "The remaining notes are on the crystal's structure and ground state.", "In a crystal of molecules, the gap in r²SCAN+rVV10 was typically 35 to 45% narrower than by G₀W₀ in our tests."], "values": {"refractive_index_at_long_wavelengths": 1.7, "electronic_permittivity": 2.88, "refractive_index_at_589_nm": 1.75, "refractive_index_at_589_nm_by_polarisation": {"at 36° from b": 1.47, "at 48° from c": 1.74, "at 43° from c": 1.99}, "birefringence_at_long_wavelengths": 0.433, "birefringence_at_589_nm": 0.521, "abbe_number": 17, "onset_of_direct_absorption_at_1_per_μm_eV": 3.97, "onset_above_band_gap_eV": 0.01, "onset_of_direct_absorption_at_10_per_μm_eV": 4.0, "direct_absorption_at_589_nm_per_μm": 0, "efficiency_of_an_ideal_solar_cell_0.5_μm_thick_by_direct_absorption_percent": 0.0}, "structure": {"cell": {"a": 5.942, "b": 7.65, "c": 8.323, "alpha": 114.27, "beta": 93.39, "gamma": 94.26}, "sites": [["C", "2i", 0.0422, 0.2592, 0.1443], ["C", "2i", 0.0669, 0.8208, 0.596], ["C", "2i", 0.0924, 0.8196, 0.7588], ["C", "2i", 0.3852, 0.4418, 0.154], ["C", "2i", 0.3942, 0.9651, 0.7154], ["C", "2i", 0.4173, 0.4452, 0.7125], ["H", "2i", 0.0778, 0.2385, 0.5014], ["H", "2i", 0.2885, 0.5331, 0.1103], ["H", "2i", 0.2943, 0.3868, 0.7752], ["H", "2i", 0.298, 0.9095, 0.1395], ["H", "2i", 0.3342, 0.9233, 0.3559], ["H", "2i", 0.3334, 0.5366, 0.6614], ["H", "2i", 0.4386, 0.3264, 0.0376], ["H", "2i", 0.4732, 0.3257, 0.6012], ["O", "2i", 0.0145, 0.7569, 0.0054], ["O", "2i", 0.2374, 0.3547, 0.2395], ["O", "2i", 0.306, 0.9146, 0.8379], ["N", "2i", 0.2557, 0.913, 0.5681], ["N", "2i", 0.4005, 0.9425, 0.2522]], "relaxed_in": "r²SCAN+rVV10", "starting_structure": "a measured one from the Crystallography Open Database"}, "ground_state": {"method": "r²SCAN+rVV10", "program": "dft", "energy_above_hull_meV_per_atom": 221, "magnetic_order": "none"}, "notes_on_the_results": {"notes": ["Every transition is moved up by 0.83 eV, which makes the least direct gap 3.97 eV, as in HSE06. That is also its band gap, to within 0.02 eV.", "The transition across r²SCAN+rVV10's least direct gap, at the zone-boundary point k = (0, 0, 0.5), is allowed: its Kane energy 2|p|²/m is 1.27 eV, as a mean over polarisations.", "Some polarisation reaches 1 per μm at 3.97 eV, and at 4.27 eV all of them do, a spread of 0.30 eV. The first polarisation lies at 45° from c and the last at 57° from b, 89° apart.", "Up to 11 eV, the mean ε₂, smoothed by 0.1 eV, has peaks of 5.1 at 4.4 eV, 2.0 at 6.5 eV and 1.7 at 9.5 eV.", "The remaining notes are on the crystal's structure and ground state.", "Its volume ends 6% smaller than in the measured structure from which it began. The calculation leaves out thermal and zero-point expansion."]}, "run_times": {"this_property": ["HSE06 single point with band energies (38 atoms, 24 k-points, bands at 4 k-points): 23 s on 16 vCPUs (AMD EPYC).", "r²SCAN+rVV10 single point with independent-particle optics (38 atoms, 48 k-points, 147 bands, k·p interpolation between the k-points): 19 s on 16 vCPUs (AMD EPYC).", "r²SCAN+rVV10 single point with independent-particle optics (38 atoms, 48 k-points, 1 k-point for the optics, 53 empty bands): 19 s on 16 vCPUs (AMD EPYC).", "Together these used 16 vCPU-minutes."]}}